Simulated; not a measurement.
{"formula": "K2Zn(SeO4)2·6H2O", "space_group": "P2_1/c", "property": "band gap", "method": {"name": "HSE06, without phonons or spin–orbit coupling, but for the values that name the coupling", "program": "dft"}, "notes": ["Coordinates of k are in the reciprocal axes of the conventional cell."], "structure": {"cell": {"a": 6.278, "b": 12.307, "c": 9.134, "beta": 103.84}, "sites": [["K", "4e", 0.3407, 0.162, 0.6388], ["Zn", "2a", 0, 0, 0], ["H", "4e", 0.0049, 0.1884, 0.8592], ["H", "4e", 0.073, 0.5991, 0.7648], ["H", "4e", 0.0987, 0.123, 0.2517], ["H", "4e", 0.3175, 0.0833, 0.2132], ["H", "4e", 0.3342, 0.5558, 0.398], ["H", "4e", 0.3327, 0.6398, 0.5277], ["Se", "4e", 0.2761, 0.6333, 0.0856], ["O", "4e", 0.0325, 0.6741, 0.1038], ["O", "4e", 0.036, 0.1141, 0.8308], ["O", "4e", 0.1697, 0.1112, 0.1685], ["O", "4e", 0.254, 0.5679, 0.9261], ["O", "4e", 0.2936, 0.5647, 0.4948], ["O", "4e", 0.3908, 0.5517, 0.2256], ["O", "4e", 0.4392, 0.7391, 0.0904]], "relaxed_in": "r²SCAN", "starting_structure": "a measured one from the Crystallography Open Database"}, "values": {"band_gap_eV": 6.05, "gap_type": "indirect, but nearly direct", "valence_top_at": "zone-boundary point k = (0.5, 0, 0)", "conduction_bottom_at": "Γ", "least_direct_gap_eV": 6.08, "least_direct_gap_at": "Γ", "band_gap_with_spin_orbit_eV": 6.04}, "ground_state": {"method": "r²SCAN", "program": "dft", "energy_above_hull_meV_per_atom": 0, "band_gap_eV": 4.58, "magnetic_order": "none"}, "notes_on_the_results": {"notes": ["The gap with spin–orbit coupling is HSE06's, less the 0.01 eV that the coupling takes from the gap in r²SCAN on this structure."], "on_the_method": {"known_error": "In our tests on 19 crystals other than halides to which it gave over 6 eV, HSE06 missed the measured gap, mostly an edge of absorption, by 0.65 eV on average, and was usually too narrow."}}, "run_times": {"this_property": ["HSE06 single point with band energies (62 atoms, 12 k-points, bands at 6 k-points): 37 s on 32 vCPUs (AMD EPYC).", "r²SCAN+SOC single point with band energies (62 atoms, 12 k-points, with a search for the band edges over many further k-points): 42 s on 16 vCPUs (AMD EPYC).", "Together these used 31 vCPU-minutes.", "Of these, the runs added for a study of the band edges with spin–orbit coupling (methods run: r²SCAN+SOC) used 11 vCPU-minutes.", "A calculation may also rest on runs that weren't added for it."]}}